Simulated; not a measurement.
{"formula": "SbH", "space_group": "C2/m", "property": "spin–orbit splittings at the band edges", "method": {"name": "r²SCAN with spin–orbit coupling", "program": "dft", "known_error": "In our tests on 11 semiconductors with no atom heavier than tellurium, r²SCAN's split-off energies were typically 5% under the measured ones (in Carrier and Wei, arXiv:cond-mat/0403409), while its gaps are usually too narrow, and its spin splittings have had only one test against measurement (Sakano et al., arXiv:1205.3005)."}, "notes": ["The bands, and so the gap, were made self-consistent with spin–orbit coupling, with no atom moved.", "The crystal has an inversion, which with time reversal keeps every level twofold, so no band's spins are split.", "Coordinates of k are in the reciprocal axes of the conventional cell.", "The remaining notes are on the crystal's structure and ground state.", "The gap in r²SCAN+rVV10 is typically 20 to 30% too narrow, by our tests.", "With spin–orbit coupling a gap in r²SCAN+rVV10 is usually too narrow, so it needn't be nearer the real one than the gap without."], "values": {"r²SCAN_gap_without_the_coupling_eV": 1.5, "r²SCAN_gap_with_the_coupling_eV": 1.23, "valence_top_at": "Γ", "conduction_bottom_at": "near k = (0.62, 0, −0.65)", "valence_split_off_energy_eV": 0.74, "valence_spin_splitting_meV": 0, "valence_spin_splitting_coefficient_α_eV_Å": 0, "conduction_spin_splitting_meV": 0, "conduction_spin_splitting_coefficient_α_eV_Å": 0}, "structure": {"cell": {"a": 7.058, "b": 4.076, "c": 7.769, "beta": 106.09}, "sites": [["Sb", "4i", 0.1999, 0, 0.1085], ["H", "4i", 0.0359, 0, 0.4726]], "relaxed_in": "r²SCAN+rVV10", "starting_structure": "a calculated one from the Alexandria database"}, "ground_state": {"method": "r²SCAN+rVV10", "program": "dft", "energy_above_hull_meV_per_atom": 72, "magnetic_order": "none"}, "notes_on_the_results": {"notes": ["Without the coupling, the valence edge at Γ has three levels within 243 meV. With it, the second pair of levels there lies 197 meV lower than the first, and the third 862 meV lower. That fits one threefold level which the crystal field has split, with a split-off energy of 737 meV, though the levels' orbitals weren't examined.", "Without the coupling, the conduction edge isn't a threefold level that lies clear of the other bands, so it gets no split-off energy."]}, "run_times": {"this_property": ["r²SCAN single point, 2 runs (4 atoms): 5 s (100 k-points) and 10 s (405 k-points) on 4 vCPUs (Intel Xeon).", "r²SCAN single point with band energies, 3 runs (4 atoms, 100 k-points): from 6 s (bands at 32 k-points) to 8 s (bands at 162 k-points) on 4 vCPUs (Intel Xeon), summing to 20 s.", "r²SCAN+SOC single point with band energies (4 atoms, 100 k-points, with a search for the band edges over many further k-points): 11 s on 16 vCPUs (Intel Xeon).", "Together these used 5.3 vCPU-minutes."]}}